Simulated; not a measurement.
{"solid": "IrSi", "about": "A candidate conductor for atomic layer deposition. It was relaxed from a database's structure, with no shaking. No other forms were searched, so this needn't be the lowest or the usual one.", "method": "Plane-wave PAW DFT, with no Hubbard U or spin–orbit coupling. rev-vdW-DF2 made the structures, and the other functionals are single points on those. Each energy had a search for lower electronic states, and is extrapolated to no smearing. optB88-vdW is close kin to rev-vdW-DF2, so their agreement shows little, and RPBE has no dispersion, which leaves layered and molecular crystals strained or unbound. Every functional's thermal terms come from rev-vdW-DF2's harmonic phonons (by phonopy), at a fixed volume, with no electronic, magnetic or configurational entropy. Melting, sublimation and other changes of phase are ignored.", "lab_check": "Against 26 measured enthalpies of formation of silicides and aluminides, the mean absolute error was 0.032 eV an atom (5.9% of the mean size) in rev-vdW-DF2, 0.046 (8.6%) in r²SCAN+rVV10, 0.049 (9.1%) in optB88-vdW and 0.026 (4.8%) in RPBE. In rev-vdW-DF2, 226 differences between them of over 0.1 eV an atom (0.29 on average) were 15% off, and 100% had the right sign. So rev-vdW-DF2 met our pass mark (0.07 eV an atom and 15%, with differences under 50% off and 85% right in sign). Other solids weren't checked.", "formation_in_eV_an_atom": {"from": "solid Ir and solid Si", "static_energy": {"rev-vdW-DF2": -0.644, "r²SCAN+rVV10": -0.721, "optB88-vdW": -0.602, "RPBE": -0.665}, "agreement_on_that": "The methods agree on the sign, and range over 0.12 eV an atom, or 18% of their mean.", "enthalpy_at_298_K": {"rev-vdW-DF2": -0.645, "r²SCAN+rVV10": -0.722, "optB88-vdW": -0.603, "RPBE": -0.666}, "free_energy_at_200_°C": {"rev-vdW-DF2": -0.655, "r²SCAN+rVV10": -0.732, "optB88-vdW": -0.613, "RPBE": -0.676}, "free_energy_at_300_°C": {"rev-vdW-DF2": -0.658, "r²SCAN+rVV10": -0.734, "optB88-vdW": -0.615, "RPBE": -0.678}, "free_energy_at_400_°C": {"rev-vdW-DF2": -0.66, "r²SCAN+rVV10": -0.736, "optB88-vdW": -0.617, "RPBE": -0.68}}, "in_rev-vdW-DF2": {"space_group": "Pnma (62)", "volume_in_Å³_an_atom": 14.34, "shortest_distances_in_Å": {"Ir–Ir": 2.835, "Ir–Si": 2.418, "Si–Si": 2.738}, "structure": {"cell": {"a_Å": 5.556, "b_Å": 3.295, "c_Å": 6.265, "alpha": 90.0, "beta": 90.0, "gamma": 90.0}, "fractional_positions": "Si 0.1826 0.2500 0.5650; Si 0.8174 0.7500 0.4350; Si 0.6826 0.2500 0.9350; Si 0.3174 0.7500 0.0650; Ir 0.0024 0.2500 0.2050; Ir 0.9976 0.7500 0.7950; Ir 0.5024 0.2500 0.2950; Ir 0.4976 0.7500 0.7050"}, "phonons": {"atoms_in_the_supercell": 64, "highest_in_cm⁻¹_with_no_LO–TO_splitting": 432, "zero_point_energy_in_eV_an_atom": 0.042, "entropy_at_298_K_in_J/K_a_mole_of_formula_units": 60.2}}, "relaxed_in_each_other_functional": {"r²SCAN+rVV10": {"volume_changes_by_percent": -2.2}, "optB88-vdW": {"volume_changes_by_percent": 2.0}, "RPBE": {"volume_changes_by_percent": 1.7}}, "doubts": ["Some of these results are doubtful; see the notes after them."], "notes_on_the_results": {"doubts": ["0.3% of its modes are imaginary, down to 21i cm⁻¹, so either this structure would distort or the supercell or its k-mesh is too small. They count as 50 cm⁻¹, which makes its entropy doubtful."]}, "run_times": ["rev-vdW-DF2 relaxation of a crystal (8 atoms): 12 s on 16 vCPUs (AMD EPYC).", "rev-vdW-DF2 single point, with a search for lower electronic states (8 atoms): 15 s on 16 vCPUs (AMD EPYC).", "r²SCAN+rVV10 single point, with a search for lower electronic states (8 atoms): 65 s on 16 vCPUs (AMD EPYC).", "optB88-vdW single point, with a search for lower electronic states (8 atoms): 17 s on 16 vCPUs (AMD EPYC).", "RPBE single point, with a search for lower electronic states (8 atoms): 29 s on 16 vCPUs (AMD EPYC).", "rev-vdW-DF2 forces for phonopy's finite displacements, in the DFT code (64 atoms): 385 s on 16 vCPUs (AMD EPYC).", "r²SCAN+rVV10 relaxation of a crystal (8 atoms): 13 s on 16 vCPUs (AMD EPYC).", "optB88-vdW relaxation of a crystal (8 atoms): 11 s on 16 vCPUs (AMD EPYC).", "RPBE relaxation of a crystal (8 atoms): 11 s on 16 vCPUs (AMD EPYC)."]}